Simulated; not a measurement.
{"formula": "AgInTeS", "space_group": "Cc", "property": "large polarons", "method": {"name": "r²SCAN+rVV10, by Fröhlich's model and Feynman's solution of it, from the band masses, the Born charges and the vibrations at Γ, with the response to a field in r²SCAN", "program": "dft", "known_error": "In our tests on six simple semiconductors and halides, the electrons' coupling lay within 20% of the value that follows from measurements in five (listed by Devreese, arXiv:cond-mat/0004497) and was half of it in CuCl (whose measured phonon we took from memory), and holes, edges of d or f bands and compounds of Pb, Bi or Po weren't tested."}, "notes": ["Spin–orbit coupling is left out. Where an edge is made of the levels of In or Te, other than s levels, it can change that carrier's mass severalfold, and the other values change with the mass.", "Masses are in electron masses, at the polar phonons' energy from each band edge, and α is the Fröhlich coupling. The model leaves out short-range forces, which can trap a carrier whatever its α.", "The remaining notes are on the crystal's structure and ground state.", "r²SCAN+rVV10 puts Cu's and Ag's filled d levels too high, so such a compound's gap is typically 0.6 to 1.1 eV too narrow, and can close."], "caution": "Some of these results are doubtful; see the notes after them.", "structure": {"cell": {"a": 8.691, "b": 8.729, "c": 7.32, "beta": 124.99}, "sites": [["Ag", "4a", 0, 0.1568, 0], ["In", "4a", 0.0345, 0.3861, 0.5001], ["Te", "4a", 0.1433, 0.1172, 0.7469], ["S", "4a", 0.1464, 0.3856, 0.2531]], "relaxed_in": "r²SCAN+rVV10", "starting_structure": "a calculated one from the Open Quantum Materials Database"}, "values": {"electron_frohlich_coupling": 0.237, "electron_polaron_binding_meV": 6.1, "electron_polaron_mass_m_e": 0.1, "hole_frohlich_coupling": 0.456, "hole_polaron_binding_meV": 12, "hole_polaron_mass_m_e": 0.38, "mean_longitudinal_polar_phonon_meV": 26}, "ground_state": {"method": "r²SCAN+rVV10", "program": "dft", "energy_above_hull_meV_per_atom": 34, "magnetic_order": "none"}, "notes_on_the_results": {"notes": ["ε∞ is 8.27 and ε₀ is 11.3, and 1/ε∞ − 1/ε₀, as a mean over directions, is 0.0326. The longitudinal polar modes that screen most lie between 15 and 40 meV.", "Electrons, at Γ: the conductivity mass is 0.098, and α uses ⟨√m⟩² = 0.095. Summed over the polar modes, α is 0.24, and with a mean phonon of 26 meV the length √(ħ/2mω) is 39.5 Å. The polaron is bound by 6.1 meV, and its mass is 0.10.", "Holes, at Γ: the conductivity mass is 0.34, and α uses ⟨√m⟩² = 0.36. Summed over the polar modes, α is 0.46, and with a mean phonon of 26 meV the length √(ħ/2mω) is 20.1 Å. The polaron is bound by 12.0 meV, and its mass is 0.38. With the band's anisotropy, the coupling adds to the polaron's mass, to first order, as α = 0.64 would in a round band. By direction and band, the masses run from about 0.095 to 0.75 or more, so one mass stands for them only roughly.", "Each band within 0.12 eV of an edge is calculated out to 0.4 Å⁻¹ from it, and interpolated smoothly between the calculated directions. The conductivity mass is from the carriers' mean squared speed in those bands, by Boltzmann's weights. Their kT is set to two fifths of the phonons' energy, so that a parabolic band's current would be carried at that energy.", "For the coupling and the range of masses, a band is taken as a parabola in each direction, which understates α and the polaron's mass where it flattens further out. Where it doesn't reach the phonons' energy, the parabola is fitted where it comes nearest to that, and is rough. In the coupling, a split-off band counts by its Boltzmann factor at 300 K, or is left out if it's over 0.04 eV away and flat in some direction. A polaron's mass is the conductivity mass times the factor that Feynman's whole solution gives for the ellipsoid that best fits its band.", "With so narrow a calculated gap, ε∞ and a light band's mass can be far off, and the polarons' values with them."]}, "run_times": {"this_property": ["r²SCAN+rVV10 finite-difference Γ-point phonons with their ground state (8 atoms, 180 k-points): 2.7 min on 16 vCPUs (AMD EPYC).", "r²SCAN DFPT permittivity and Born charges with their ground state (8 atoms, 180 k-points, further k-points of its own for the field's response): 2.2 min on 16 vCPUs (AMD EPYC).", "r²SCAN+rVV10 single point with band energies (8 atoms, 5×5×5 k-mesh, bands at 105 k-points): 16 s on 16 vCPUs (AMD EPYC).", "Together these used 83 vCPU-minutes."]}}